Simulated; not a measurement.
{"formula": "C2H12N6O8S2Zn", "space_group": "I-42d", "property": "lattice thermal conductivity", "of": {"temperature_K": 300}, "method": {"name": "harmonic phonons by finite displacements in r²SCAN+rVV10", "program": "Our DFT code for the forces and phonopy 4.13 for the interpolation, with our own scripts for the force constants and sums", "known_error": "In our tests of r²SCAN, 11 of 136 crystals with a measured structure had an imaginary mode, and in 7 crystals whose lowest mode was at 20i to 73i cm⁻¹, VASP's lay within 9 cm⁻¹ of it."}, "notes": ["The remaining notes are on the crystal's structure and ground state.", "The gap in r²SCAN+rVV10 is typically 20 to 30% too narrow, by our tests."], "caution": "Some of these results are doubtful; see the notes after them.", "values": {"conductivity_W_per_m_K": null}, "structure": {"cell": {"a": 9.433, "c": 14.039}, "sites": [["Zn", "4a", 0, 0, 0], ["C", "8d", 0.4871, 0.25, 0.125], ["O", "16e", 0.076, 0.6671, 0.1883], ["O", "16e", 0.1101, 0.1525, 0.1808], ["N", "8d", 0.628, 0.25, 0.125], ["N", "16e", 0.0829, 0.1781, 0.6916], ["H", "16e", 0.0285, 0.1356, 0.7467], ["H", "16e", 0.1897, 0.1802, 0.6937], ["H", "16e", 0.1821, 0.696, 0.5748], ["S", "8d", 0.0226, 0.25, 0.125]], "relaxed_in": "r²SCAN+rVV10", "starting_structure": "a calculated one from the Materials Project"}, "ground_state": {"method": "r²SCAN+rVV10", "program": "our DFT code", "energy_above_hull_meV_per_atom": 42, "magnetic_order": "none"}, "notes_on_the_results": {"notes": ["No conductivity was calculated, since the Boltzmann equation needs every phonon to be real.", "There are imaginary modes at 4 of the 4 wavevectors that were calculated. The lowest calculated mode is 70i cm⁻¹ at Γ. It has 46% of its kinetic energy on O, 30% on N and 18% on H. H moves furthest. So the crystal would distort at 0 K, unless zero-point motion prevents it. Heat can make such a structure stable, which harmonic phonons can't show."]}, "run_times": {"this_property": ["Our DFT code, r²SCAN+rVV10 single point, 216 runs: from 14 s (62 atoms, 32 k-points) to 87 s (124 atoms, 16 k-points) on 16 vCPUs, summing to 2.2 h.", "Our DFT code, r²SCAN DFPT permittivity and Born charges with their ground state (62 atoms, 16 k-points, further k-points of its own for the field's response): 35 s on 16 vCPUs (Intel Xeon).", "phonopy, phonon spectrum and thermal properties from given force constants (62 atoms): 73 s on 4 vCPUs (Intel Xeon).", "phonopy, phonon density of states from given force constants (62 atoms): 23 s on 4 vCPUs (Intel Xeon).", "Together these used 35 vCPU-hours."]}}